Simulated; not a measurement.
{"formula": "BaNiF5", "space_group": "P2_12_12_1", "property": "phonon spectrum", "method": {"name": "harmonic phonons by finite displacements in r²SCAN+U", "program": "The DFT code for the forces and phonopy 4.13 for the interpolation, with our own scripts for the force constants and sums", "known_error": "In our tests of r²SCAN on magnetic insulators, mostly with a U, the highest optical frequency at Γ, without any longitudinal shift, was typically 1% from the measured one and at worst 35% (17 crystals), and the entropy, which lacks the spins' part, up to 22% too low (4)."}, "notes": ["The force constants are from frozen waves at 8 distinct wavevectors, on a superlattice that is at least 9 Å across.", "The LO–TO splitting is from Born charges and ε∞ found by perturbation theory with PBEsol+U, on the crystal as relaxed in PBEsol+U, with a U of 6.2 eV on Ni, so the longitudinal modes and the highest frequency are less sure than the rest.", "The optical frequencies at Γ are without the shift of the longitudinal modes.", "On a superlattice under 10 Å across the displacements may be off by 5% or more, since it has few of the long waves on which they rest.", "The sums over the modes are given whether or not the crystal survives to each temperature, and leave out anharmonicity, thermal expansion and the spins' part.", "An instability between the calculated wavevectors could be missed, as could a weak one to a uniform strain.", "The Debye temperature is that of a Debye spectrum with the same mean frequency, and can lie far from the usual one, which rests on the sound waves.", "The dispersion's lines are in the reciprocal axes of the conventional cell, and run from Γ up to the wave that doubles the primitive cell. A point with * is interpolated, which is least sure for the lowest branches, and can make a real mode imaginary. At ζ = 0 the longitudinal modes have their shift for that direction. On a superlattice under 10 Å across, a low mode with * can be off by half or more, as one was in our test of HfVGe.", "Wavevectors q are in the reciprocal axes of the conventional cell.", "The remaining notes are on the crystal's structure and ground state.", "In our tests on five chlorides and bromides, the gap in r²SCAN with a U was up to 1.5 eV too narrow. We have tested no fluoride, whose gap may be several eV too narrow.", "r²SCAN+U can choose the wrong magnetic order, or give one to a crystal that really has none."], "values": {"has_imaginary_modes": false, "highest_frequency_cm-1": 650, "optical_frequencies_at_gamma_cm-1": [39, 51, 56, 62, 72, 87, 88, 91, 96, 104, 109, 113, 113, 118, 118, 119, 120, 120, 129, 131, 134, 139, 140, 146, 148, 172, 180, 183, 183, 190, 191, 195, 198, 229, 232, 239, 239, 251, 256, 258, 263, 265, 275, 278, 285, 289, 292, 296, 299, 315, 316, 321, 322, 322, 325, 340, 340, 346, 350, 352, 354, 386, 392, 397, 399, 400, 407, 409, 409, 512, 513, 519, 527, 587, 589, 590, 592, 609, 613, 614, 637], "highest_longitudinal_frequency_at_gamma_cm-1": 650, "frequencies_at_zone_boundary_cm-1": {"q = (0, 0, 1/2)": [24, 24, 29, 29, 58, 58, 66, 66, 78, 78, 92, 92, 104, 104, 113, 113, 118, 118, 123, 123, 129, 129, 139, 139, 143, 143, 148, 148, 179, 179, 188, 188, 191, 191, 196, 196, 231, 231, 239, 239, 252, 252, 260, 260, 270, 270, 282, 282, 292, 292, 298, 298, 317, 317, 322, 322, 328, 328, 341, 341, 350, 350, 354, 354, 388, 388, 400, 400, 404, 404, 415, 415, 512, 512, 525, 525, 589, 589, 594, 594, 613, 613, 637, 637], "q = (1/2, 1/2, 0)": [61, 61, 68, 68, 77, 77, 89, 89, 91, 91, 100, 100, 113, 113, 113, 113, 122, 122, 126, 126, 138, 138, 141, 141, 152, 152, 159, 159, 165, 165, 170, 170, 185, 185, 191, 191, 224, 224, 226, 226, 247, 247, 247, 247, 271, 271, 271, 271, 294, 294, 298, 298, 320, 320, 321, 321, 330, 330, 336, 336, 354, 354, 358, 358, 387, 387, 395, 395, 418, 418, 426, 426, 515, 515, 516, 516, 592, 592, 594, 594, 610, 610, 615, 615], "q = (0, 1/2, 1/2)": [63, 63, 68, 68, 71, 71, 76, 76, 82, 82, 87, 87, 112, 112, 117, 117, 122, 122, 129, 129, 134, 134, 138, 138, 147, 147, 150, 150, 180, 180, 184, 184, 194, 194, 196, 196, 227, 227, 230, 230, 257, 257, 260, 260, 270, 270, 279, 279, 290, 290, 295, 295, 319, 319, 319, 319, 333, 333, 334, 334, 342, 342, 355, 355, 390, 390, 394, 394, 418, 418, 421, 421, 513, 513, 522, 522, 587, 587, 590, 590, 605, 605, 638, 638], "q = (1/2, 1/2, 1/2)": [65, 65, 65, 65, 83, 83, 83, 83, 96, 96, 96, 96, 112, 112, 112, 112, 125, 125, 125, 125, 139, 139, 139, 139, 155, 155, 155, 155, 168, 168, 168, 168, 188, 188, 188, 188, 225, 225, 225, 225, 247, 247, 247, 247, 270, 270, 270, 270, 296, 296, 296, 296, 320, 320, 320, 320, 333, 333, 333, 333, 356, 356, 356, 356, 390, 390, 390, 390, 422, 422, 422, 422, 515, 515, 515, 515, 593, 593, 593, 593, 613, 613, 613, 613], "q = (0, 1/2, 0)": [65, 65, 71, 71, 73, 73, 76, 76, 78, 78, 88, 88, 102, 102, 118, 118, 125, 125, 132, 132, 133, 133, 139, 139, 146, 146, 154, 154, 178, 178, 183, 183, 194, 194, 197, 197, 226, 226, 232, 232, 256, 256, 261, 261, 270, 270, 279, 279, 291, 291, 295, 295, 316, 316, 320, 320, 331, 331, 339, 339, 341, 341, 355, 355, 389, 389, 395, 395, 414, 414, 424, 424, 513, 513, 522, 522, 586, 586, 590, 590, 605, 605, 638, 638], "q = (1/2, 0, 0)": [67, 67, 75, 75, 77, 77, 82, 82, 88, 88, 100, 100, 106, 106, 115, 115, 120, 120, 123, 123, 127, 127, 133, 133, 150, 150, 157, 157, 162, 162, 168, 168, 183, 183, 195, 195, 235, 235, 237, 237, 246, 246, 247, 247, 266, 266, 271, 271, 294, 294, 301, 301, 318, 318, 324, 324, 330, 330, 333, 333, 346, 346, 350, 350, 393, 393, 402, 402, 414, 414, 422, 422, 515, 515, 519, 519, 592, 592, 599, 599, 610, 610, 618, 618], "q = (1/2, 0, 1/2)": [70, 70, 70, 70, 79, 79, 82, 82, 93, 93, 95, 95, 106, 106, 115, 115, 122, 122, 122, 122, 126, 126, 133, 133, 151, 151, 153, 153, 166, 166, 168, 168, 184, 184, 195, 195, 235, 235, 237, 237, 246, 246, 247, 247, 266, 266, 271, 271, 296, 296, 301, 301, 319, 319, 321, 321, 330, 330, 333, 333, 346, 346, 350, 350, 393, 393, 402, 402, 414, 414, 422, 422, 515, 515, 519, 519, 592, 592, 599, 599, 610, 610, 618, 618]}, "dispersion_cm-1": {"(ζ, 0, 0)": {"ζ = 0": [0, 0, 0, 39, 51, 56, 62, 72, 88, 91, 96, 99, 104, 113, 113, 114, 117, 118, 119, 120, 128, 129, 131, 134, 140, 146, 148, 152, 172, 181, 183, 183, 191, 195, 198, 199, 229, 232, 239, 239, 251, 256, 258, 263, 265, 275, 285, 285, 289, 292, 296, 300, 315, 316, 322, 322, 324, 325, 340, 341, 346, 350, 353, 354, 386, 392, 397, 399, 400, 409, 409, 419, 513, 519, 519, 527, 587, 589, 590, 609, 611, 613, 623, 637], "ζ = 1/4*": [36, 44, 57, 64, 64, 68, 73, 81, 85, 90, 95, 96, 108, 108, 112, 116, 117, 119, 124, 127, 130, 131, 132, 135, 137, 144, 147, 152, 172, 174, 177, 178, 186, 190, 191, 201, 233, 236, 236, 237, 249, 252, 253, 256, 265, 267, 276, 279, 289, 297, 298, 301, 315, 320, 322, 324, 325, 325, 335, 340, 347, 347, 350, 353, 387, 392, 403, 403, 410, 411, 413, 420, 515, 518, 518, 524, 590, 594, 594, 605, 609, 610, 622, 623], "ζ = 1/2": [67, 67, 75, 75, 77, 77, 82, 82, 88, 88, 100, 100, 106, 106, 115, 115, 120, 120, 123, 123, 127, 127, 133, 133, 150, 150, 157, 157, 162, 162, 168, 168, 183, 183, 195, 195, 235, 235, 237, 237, 246, 246, 247, 247, 266, 266, 271, 271, 294, 294, 301, 301, 318, 318, 324, 324, 330, 330, 333, 333, 346, 346, 350, 350, 393, 393, 402, 402, 414, 414, 422, 422, 515, 515, 519, 519, 592, 592, 599, 599, 610, 610, 618, 618]}, "(0, ζ, 0)": {"ζ = 0": [0, 0, 0, 39, 51, 56, 62, 73, 87, 88, 91, 96, 104, 109, 113, 117, 118, 119, 120, 120, 128, 131, 134, 139, 140, 146, 148, 152, 172, 180, 183, 185, 190, 195, 198, 202, 229, 233, 239, 239, 251, 256, 261, 263, 265, 277, 278, 285, 289, 292, 296, 299, 315, 316, 321, 322, 322, 325, 341, 342, 346, 350, 352, 355, 386, 395, 397, 399, 400, 407, 409, 436, 512, 513, 519, 527, 587, 590, 592, 601, 609, 613, 614, 650], "ζ = 1/4*": [36, 39, 51, 57, 63, 64, 68, 76, 88, 88, 91, 95, 98, 111, 114, 115, 119, 119, 124, 125, 126, 130, 137, 145, 147, 148, 150, 153, 176, 180, 180, 183, 191, 196, 197, 201, 227, 230, 235, 236, 252, 258, 261, 261, 266, 275, 278, 284, 289, 293, 294, 297, 316, 317, 317, 320, 325, 333, 337, 340, 344, 346, 353, 354, 387, 390, 392, 398, 409, 411, 420, 431, 512, 513, 519, 526, 586, 589, 591, 596, 603, 609, 627, 645], "ζ = 1/2": [65, 65, 71, 71, 73, 73, 76, 76, 78, 78, 88, 88, 102, 102, 118, 118, 125, 125, 132, 132, 133, 133, 139, 139, 146, 146, 154, 154, 178, 178, 183, 183, 194, 194, 197, 197, 226, 226, 232, 232, 256, 256, 261, 261, 270, 270, 279, 279, 291, 291, 295, 295, 316, 316, 320, 320, 331, 331, 339, 339, 341, 341, 355, 355, 389, 389, 395, 395, 414, 414, 424, 424, 513, 513, 522, 522, 586, 586, 590, 590, 605, 605, 638, 638]}, "(0, 0, ζ)": {"ζ = 0": [0, 0, 0, 39, 51, 56, 62, 72, 87, 88, 91, 96, 104, 109, 113, 113, 117, 118, 120, 120, 129, 129, 134, 139, 140, 145, 146, 150, 180, 183, 183, 190, 190, 191, 196, 198, 231, 232, 239, 239, 251, 256, 258, 264, 265, 275, 278, 287, 289, 292, 298, 299, 315, 316, 321, 322, 325, 335, 340, 342, 346, 352, 353, 354, 386, 392, 397, 400, 405, 407, 409, 416, 512, 513, 521, 527, 589, 590, 592, 594, 613, 614, 633, 637], "ζ = 1/4*": [12, 15, 30, 34, 43, 60, 69, 71, 80, 85, 91, 94, 105, 105, 113, 113, 118, 118, 121, 122, 129, 132, 135, 139, 139, 145, 147, 149, 179, 181, 185, 189, 189, 193, 194, 197, 231, 232, 239, 239, 251, 254, 259, 262, 267, 273, 280, 285, 291, 292, 298, 298, 316, 317, 321, 322, 326, 333, 340, 342, 347, 351, 354, 354, 386, 391, 398, 401, 404, 405, 412, 416, 512, 513, 522, 527, 589, 590, 593, 594, 613, 613, 635, 638], "ζ = 1/2": [24, 24, 29, 29, 58, 58, 66, 66, 78, 78, 92, 92, 104, 104, 113, 113, 118, 118, 123, 123, 129, 129, 139, 139, 143, 143, 148, 148, 179, 179, 188, 188, 191, 191, 196, 196, 231, 231, 239, 239, 252, 252, 260, 260, 270, 270, 282, 282, 292, 292, 298, 298, 317, 317, 322, 322, 328, 328, 341, 341, 350, 350, 354, 354, 388, 388, 400, 400, 404, 404, 415, 415, 512, 512, 525, 525, 589, 589, 594, 594, 613, 613, 637, 637]}}, "density_of_states": {"bin_width_cm-1": 40, "percent_of_modes": [1, 7, 12, 14, 9, 5, 9, 8, 12, 4, 5, 0, 3, 1, 5, 5, 0]}, "mean_frequency_cm-1": 272, "mean_frequency_by_element_cm-1": {"Ba": 97, "Ni": 325, "F": 296}, "debye_temperature_of_the_mean_frequency_K": 521, "widest_gap_cm-1": 76, "branch_groups": [{"branches": 36, "range_cm-1": [0, 202], "kinetic_energy_percent": {"F": 53, "Ba": 33, "Ni": 14}}, {"branches": 4, "range_cm-1": [224, 239], "kinetic_energy_percent": {"F": 98}}, {"branches": 12, "range_cm-1": [246, 302], "kinetic_energy_percent": {"F": 92}}, {"branches": 12, "range_cm-1": [315, 359], "kinetic_energy_percent": {"F": 86, "Ni": 14}}, {"branches": 8, "range_cm-1": [385, 436], "kinetic_energy_percent": {"F": 87, "Ni": 13}}, {"branches": 4, "range_cm-1": [512, 527], "kinetic_energy_percent": {"F": 98}}, {"branches": 8, "range_cm-1": [586, 650], "kinetic_energy_percent": {"F": 59, "Ni": 41}}], "zero_point_energy_meV_per_atom": 50.5, "vibrational_free_energy_meV_per_atom": {"50 K": 50, "100 K": 48, "200 K": 34, "298 K": 12, "600 K": -94, "1000 K": -293}, "vibrational_entropy_J_per_K_mol_atoms": {"50 K": 2.3, "100 K": 7.5, "200 K": 17.6, "298 K": 25.4, "600 K": 41.3, "1000 K": 53.6}, "isochoric_heat_capacity_J_per_K_mol_atoms": {"50 K": 4.7, "100 K": 10.8, "200 K": 18.0, "298 K": 21.1, "600 K": 23.8, "1000 K": 24.5}, "isochoric_specific_heat_at_298_K_J_per_g_K": 0.507, "mean_on_site_force_constant_N_per_m": {"Ba": 90, "Ni": 504, "F": 121}, "rms_displacement_along_one_axis_at_298_K_Å": {"Ba": 0.096, "Ni": 0.084, "F": 0.114}, "rms_displacement_along_one_axis_at_0_K_Å": {"Ba": 0.038, "Ni": 0.039, "F": 0.064}, "rms_displacement_by_axis_at_298_K_Å": {"Ba": {"a": 0.102, "b": 0.096, "c": 0.09}, "Ni": {"a": 0.089, "b": 0.086, "c": 0.078}, "F": {"a": 0.119, "b": 0.115, "c": 0.11}}}, "structure": {"cell": {"a": 4.801, "b": 5.72, "c": 13.809}, "sites": [["Ba", "4a", 0.2295, 0.1433, 0.1599], ["Ni", "4a", 0.1562, 0.1313, 0.4166], ["F", "4a", 0.0055, 0.8983, 0.4859], ["F", "4a", 0.0451, 0.8737, -0.0009], ["F", "4a", 0.1402, 0.6343, 0.1645], ["F", "4a", 0.1892, 0.1038, 0.8269], ["F", "4a", 0.208, 0.6298, 0.844]], "relaxed_in": "r²SCAN+U (U = 2.4 eV on Ni)", "starting_structure": "a guess, made by putting other elements into another crystal's structure, and relaxing or resizing it with learned potentials"}, "ground_state": {"method": "r²SCAN+U", "program": "dft", "energy_above_hull_meV_per_atom": 0, "magnetic_order": "ferromagnetic"}, "notes_on_the_results": {"notes": ["The zone's boundary is listed only where a wave doubles the cell. The softest mode there has 47% of its kinetic energy on Ba, 33% on F and 21% on Ni, and moves the atoms mostly along a.", "The forces are those of its calculated ferromagnetic order at 0 K."]}, "run_times": {"this_property": ["r²SCAN+U single point, 192 runs (spin-polarised): from 41 s (28 atoms, 96 k-points) to 8.6 min (56 atoms, 48 k-points) on 16 vCPUs, summing to 8.9 h.", "PBEsol+U single point, 2 runs (28 atoms, 24 k-points, spin-polarised): 24 to 32 s each on 4 vCPUs (AMD EPYC).", "PBEsol+U single point (28 atoms, 100 k-points, spin-polarised): 30 s on 16 vCPUs (AMD EPYC).", "PBEsol+U search for the lowest filling of the orbitals (28 atoms, 8 k-points, spin-polarised, light settings): 74 s on 4 vCPUs (AMD EPYC).", "PBEsol+U relaxation (28 atoms, 24 k-points, spin-polarised, 6 steps): 30 s on 16 vCPUs (AMD EPYC).", "PBEsol+U single point with band energies, 2 runs (28 atoms, 100 k-points, spin-polarised): 36 s (bands at 15 k-points) and 62 s (bands at 78 k-points) on 16 vCPUs (AMD EPYC).", "PBEsol+U DFPT permittivity and Born charges with their ground state (28 atoms, 72 k-points, further k-points of its own for the field's response, spin-polarised): 3.8 min on 16 vCPUs (Intel Xeon).", "phonopy, phonon spectrum and thermal properties from given force constants (28 atoms): 11 s on 4 vCPUs (Intel Xeon).", "phonopy, phonon density of states from given force constants (28 atoms): 2 s on 4 vCPUs (Intel Xeon).", "phonopy, phonon dispersion from given force constants (28 atoms): 2 s on 4 vCPUs (Intel Xeon).", "Together these used 144 vCPU-hours."]}}